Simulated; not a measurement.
{"formula": "SiO2", "space_group": "P3_221", "property": "point defect", "of": {"defect": "Cr on Si's site"}, "method": {"name": "HSE06 supercell at one k-point, with the atoms relaxed from where r²SCAN left them after a search in PBEsol, and corrected for its size, with r²SCAN's changes of energy in a larger supercell of 162 atoms", "program": "VASP 6.6.1, with our DFT code for the band gap and the permittivities, and pydefect 0.10.1 for the correction", "known_error": "Twelve levels of V to Ni in five semiconductors, none an oxide or halide, lay 0.2 eV too near the valence band on average and up to 0.75; those tests had no larger supercell and no relaxation in the hybrid."}, "notes": ["Charges from +2 to −2 were calculated, in a supercell of 72 atoms whose images lie 9.8 Å apart. There, at one mean-value k-point, away from Γ, VASP relaxed 26 defect structures with PBEsol, and then, with r²SCAN, the best at each charge that the defect held. A relaxation stops, often at its first step in the second functional, once it is predicted to gain under 4 meV more in the first or 8 meV in the second, and that gain is counted. One that runs out of steps may have up to 50 meV left. The size correction (after Kumagai and Oba) uses a static permittivity of 4.4 to 4.6 by axis.", "Only the nearest neighbours are listed, so longer bonds may be left out.", "The remaining notes are on the crystal's structure and ground state.", "The gap in r²SCAN is typically 20 to 30% too narrow, by our tests."], "caution": "Some of these results are doubtful; see the notes after them.", "structure": {"cell": {"a": 4.923, "c": 5.418}, "sites": [["Si", "3a", 0.4693, 0, "2/3"], ["O", "6c", 0.1448, 0.7315, 0.5483]], "relaxed_in": "r²SCAN", "starting_structure": "a measured one from the Crystallography Open Database"}, "values": {"host_band_gap_eV": 7.81, "stable_charges": [1, 0, -1, -2], "transition_levels": [{"charges": "+1/0", "above_valence_band_eV": 1.55, "below_conduction_band_eV": 6.26}, {"charges": "0/-1", "above_valence_band_eV": 4.63, "below_conduction_band_eV": 3.18}, {"charges": "-1/-2", "above_valence_band_eV": 7.29, "below_conduction_band_eV": 0.52}], "capture_of_a_carrier": {"charge_before": -1, "captures": "hole", "zero_phonon_line_eV": 4.63, "relaxation_energy_eV": 1.41, "mean_phonon_energy_meV": 102, "huang_rhys_factor": null, "classical_barrier_to_nonradiative_capture_eV": 1.83, "emission_peak_if_radiative_eV": 3.22, "emission_width_at_300_K_eV": 0.91}}, "ground_state": {"method": "r²SCAN", "program": "our DFT code", "energy_above_hull_meV_per_atom": 0, "magnetic_order": "none"}, "notes_on_the_results": {"notes": ["VASP then relaxed the perfect cell and five of the defect's structures in HSE06, on the same lattice. The perfect cell's atoms moved by up to 0.02 Å, which gained 0.05 eV, and the defect's structures were given the same moves beforehand. The valence-band top is the perfect cell's highest level, moved by r²SCAN's step from its k-point to the true top. The gap of 7.81 eV is HSE06's by our DFT code on r²SCAN's structure, plus the 0.03 eV by which relaxing widened it at the cell's k-point.", "With r²SCAN, VASP also relaxed the states that are stable or nearly so in a larger supercell, of 162 atoms whose images lie 13.8 Å apart, and corrected them likewise. That changed their energies by +0.09 eV at +2, +0.02 eV at +1, −0.01 eV at 0, −0.08 eV at −1 and −0.01 eV at −2. HSE06 wasn't run in that cell, and its energies at those charges are given the same changes.", "As the Fermi level rises through the gap, the defect's charge goes from +1 to 0, then −1, then −2. (+1/0) lies 1.55 eV above the valence-band top and 6.26 eV below the conduction-band bottom. (0/−1) lies 4.63 eV above the valence-band top and 3.18 eV below the conduction-band bottom. (−1/−2) lies 7.29 eV above the valence-band top and 0.52 eV below the conduction-band bottom.", "Counting from the valence-band top, the study from r²SCAN's energies, in HSE06's gap of 7.78 eV on r²SCAN's structure, has (+2/+1) at 0.60 eV; (+1/0) at 2.11 eV; (0/−1) at 5.07 eV; (−1/−2) at 7.53 eV.", "At a charge of +1, with one unpaired electron and 95% of the atoms' spin on one Cr, it has 4 O at 1.67 Å, where Si had 4 O at 1.61 Å. At a charge of 0, with two unpaired electrons and 94% of the atoms' spin on one Cr, it has 4 O at 1.74 Å, where Si had 4 O at 1.61 Å. At a charge of −1, with three unpaired electrons and 96% of the atoms' spin on one Cr, it has 4 O at 1.84 Å, where Si had 4 O at 1.61 Å. At a charge of −2, with four unpaired electrons and 97% of the atoms' spin on one Cr, it has 4 O at 1.97 Å, where Si had 4 O at 1.61 Å.", "The defect's own relaxation in HSE06 gained 0.03 eV at +2, 0.01 eV at +1, 0.01 eV at 0, 0.02 eV at −1 and 0.03 eV at −2.", "At a charge of −1 the defect can capture a hole from the valence-band top, which frees 4.63 eV. The atoms then move, by 3.7 amu^½ Å in mass-weighted distance, and give 1.41 eV to phonons, so the emission peaks at 3.22 eV. Of that relaxation, 0.38 eV is the correction for the cell's size, mostly for the ions' polarisation beyond it. The motion and its forces are only those within the cell. By the forces that set off that motion, the phonons' mean energy is 102 meV, and so the Huang–Rhys factor is 14. That makes the band 0.89 eV wide at half its height in the cold, and 0.91 eV at 300 K. The two states' parabolas cross 1.8 eV up, which is the classical barrier to capture without light. Any error in HSE06's gap passes into these energies. Stiff modes rule the phonons' mean energy, and far softer ones the atoms' motion, so that Huang–Rhys factor can't be trusted. This isn't the light of a transition within Cr's own d or f shells, which wasn't calculated. In our one test, HSE06 put the emission of C in GaN 0.6 eV too low.", "At a charge of −2 at least one starting structure didn't settle, or rearranged the whole cell, and is left out. Where Cr has a partly filled d or f shell, its levels are less sure, since its starting structures and spins are r²SCAN's, and a hybrid too can misplace such a shell.", "HSE06 often makes so wide a gap too narrow, by a few tenths of an eV or, in the widest, by over 2 eV, so levels may lie further from one edge or both than is given, and one just inside the true gap may be missed."]}, "run_times": {"this_property": ["Our DFT code, r²SCAN single point (9 atoms, 5×5×5 k-mesh): 3 s on 4 vCPUs (AMD EPYC).", "Our DFT code, HSE06 single point with band energies (9 atoms, 4×4×4 k-mesh, bands at 3 k-points): 11 s on 16 vCPUs (AMD EPYC).", "Our DFT code, r²SCAN single point with band energies (9 atoms, 180 k-points, bands at 4 k-points): 4 s on 4 vCPUs (AMD EPYC).", "Our DFT code, r²SCAN DFPT Γ-point phonons, permittivity and Born charges with their ground state (9 atoms, 5×5×5 k-mesh, 5×5×5 k-mesh for the density and further k-points of its own for the field's response): 11 s on 16 vCPUs (AMD EPYC).", "pydefect, finite-size charge corrections, 31 runs: 1 to 3 s each on 4 vCPUs, summing to 67 s.", "Its runs, timed or not, include those on the perfect crystal, and the semilocal search for the defect's structures."]}}